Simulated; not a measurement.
{"material": "PtSSe on PtSe₂", "family": "stacked monolayers of transition-metal dichalcogenides", "design": {"first": "PtSe2", "second": "PtSSe"}, "what": "The band offsets of one monolayer on another. The barrier for an electron is the second sheet's conduction edge less the first's, and for a hole the first's valence edge less the second's. Where a sheet's two faces are of different elements, the one named last faces the other sheet. A polar sheet's free structure may be given either way up. No sheet's stability was tested. Structures are Cartesian, in Å.", "method": "Each free sheet is relaxed in r²SCAN+rVV10 within its structure type, after a rough relaxation in PBEsol. Its band edges against the vacuum are HSE06's, with r²SCAN's shift by spin–orbit coupling. A slightly strained common cell, relaxed in r²SCAN+rVV10, adds the dipole that joining makes. It stands for a twisted or incommensurate stack, on which the spacing and binding depend. The sheets' mixing of states and screening of each other are left out, as are excitons, and an alloy is one ordered cell. All is in VASP, without spin polarisation.", "check_against_measurements": {"summary": "Five measured barriers for electrons, all between dichalcogenides of Mo, W or Pt, were missed by 0.07 eV on average, and the difference between two that share a sheet by 0.13 eV, against 0.29 for predicting no change. Three are differences of excitons' energies that neglect their binding, so are probably too small (Baranowski 2017, Catanzaro 2023, Zhao 2024), one is converted from a valence offset (Li 2021, with Goryca 2019's gaps), and the only one from tunnelling spectra was missed by 0.26 eV (Zhang 2025). No polar sheet, no sheet of Zr, Hf or Pd, and no gap or binding energy was checked.", "properties": {"barrier for electrons": {"bar": "missed, with only five measured junctions and four independent changes, where it asks for six of each (their error in a change was 0.13 eV, against 0.29 for predicting none)", "least_change_taken_as_resolved": "0.3 eV"}}, "failed": {"barrier for holes": "an error in a change of 1.12 eV, against a bar of 0.35 and 1.07 for predicting no change, mostly through three doubtful measurements among nine"}}, "caution": "Some of these results are doubtful; see the notes after them.", "first": {"name": "PtSe2", "formula": "PtSe2", "structure_type": "octahedra, like CdI₂", "edges_against_the_facing_vacuum_eV": {"r2SCAN": {"valence": -5.928, "conduction": -4.34}, "HSE06": {"valence": -6.099, "conduction": -4.167}, "HSE06_with_spin_orbit_shift": {"valence": -5.895, "conduction": -4.154}}, "edges_in_this_cell's_zone": ["Γ", "0.49 Å⁻¹ from Γ"], "gap_eV": 1.741, "least_direct_gap_eV": 2.075, "vacuum_rise_from_far_to_facing_side_eV": 0.0, "before_relaxing": {"symbols": ["Se", "Pt", "Se"], "cell": [[3.6608, 0.0, 0.0], [-1.8304, 3.170346, 0.0], [0.0, 0.0, 16.888908]], "positions": [[-0.0, 2.113564, 7.0], [0.0, 0.0, 8.444454], [1.8304, 1.056782, 9.888908]]}, "relaxed": {"symbols": ["Se", "Pt", "Se"], "cell": [[3.688999, 0.0, 0.0], [-1.844499, 3.194767, 0.0], [0.0, 0.0, 16.65252]], "positions": [[-0.0, 2.129845, 7.0], [-0.0, 0.0, 8.32626], [1.844499, 1.064922, 9.65252]]}}, "second": {"name": "PtSSe", "formula": "PtSeS", "structure_type": "octahedra, like CdI₂", "edges_against_the_facing_vacuum_eV": {"r2SCAN": {"valence": -5.9, "conduction": -4.115}, "HSE06": {"valence": -6.179, "conduction": -3.911}, "HSE06_with_spin_orbit_shift": {"valence": -6.042, "conduction": -3.931}}, "edges_in_this_cell's_zone": ["Γ", "0.45 Å⁻¹ from Γ"], "gap_eV": 2.111, "least_direct_gap_eV": 2.29, "vacuum_rise_from_far_to_facing_side_eV": -0.744, "before_relaxing": {"symbols": ["S", "Pt", "Se"], "cell": [[3.4463, 0.0, 0.0], [-1.72315, 2.984583, 0.0], [0.0, 0.0, 16.970596]], "positions": [[-0.0, 1.989722, 7.0], [0.0, 0.0, 8.359818], [1.72315, 0.994861, 9.970596]]}, "relaxed": {"symbols": ["S", "Pt", "Se"], "cell": [[3.606292, 0.0, 0.0], [-1.803146, 3.12314, 0.0], [0.0, 0.0, 16.576884]], "positions": [[-0.0, 2.082093, 7.0], [-0.0, 0.0, 8.224162], [1.803146, 1.041047, 9.576884]]}}, "alignment": "type I, with both carriers lowest in PtSe₂", "barriers_from_first_into_second_eV": {"electron": 0.207, "hole": 0.163}, "stack": {"principal_strains": [[-0.0111, -0.0111], [0.0115, 0.0115]], "spacing_A": 3.441, "rigid_binding_meV_per_A2": 14.93, "rise_of_second_sheet_by_the_dipole_eV": -0.017, "before_relaxing": {"symbols": ["Se", "Pt", "Se", "Se", "Pt", "Se", "Se", "Pt", "Se", "Se", "Pt", "Se", "Se", "Pt", "Se", "Se", "Pt", "Se", "Se", "Pt", "Se", "S", "Pt", "Se", "S", "Pt", "Se", "S", "Pt", "Se", "S", "Pt", "Se", "S", "Pt", "Se", "S", "Pt", "Se", "S", "Pt", "Se"], "cell": [[9.651383, 0.0, 0.0], [-4.825693, 8.358342, 0.0], [0.0, 0.0, 22.505404]], "positions": [[4.136307, 0.796032, 7.0], [6.20446, 1.194049, 8.32626], [4.825692, 2.786114, 9.65252], [3.446922, 4.378179, 7.0], [5.515075, 4.776196, 8.32626], [4.136307, 6.36826, 9.65252], [0.689384, 1.990081, 7.0], [2.757538, 2.388098, 8.32626], [1.378769, 3.980162, 9.65252], [2.757537, 7.960326, 7.0], [0.0, 0.0, 8.32626], [8.272614, 1.592065, 9.65252], [-1e-06, 5.572228, 7.0], [2.068153, 5.970245, 8.32626], [0.689384, 7.562309, 9.65252], [6.893844, 3.18413, 7.0], [-0.689385, 3.582147, 8.32626], [-2.068154, 5.174211, 9.65252], [-3.446924, 6.766277, 7.0], [-1.37877, 7.164294, 8.32626], [2.068154, 0.398016, 9.65252], [5.825076, 0.966033, 15.505404], [7.203845, 2.558098, 14.281242], [5.135691, 2.956114, 12.92852], [3.067538, 3.354131, 15.505404], [4.446306, 4.946196, 14.281242], [2.378153, 5.344212, 12.92852], [-2.447539, 8.130326, 15.505404], [3.756922, 1.364049, 14.281242], [1.688769, 1.762065, 12.92852], [0.309999, 5.742229, 15.505404], [1.688768, 7.334294, 14.281242], [-0.379386, 7.73231, 12.92852], [-0.379385, 2.160082, 15.505404], [0.999384, 3.752147, 14.281242], [-1.06877, 4.150163, 12.92852], [3.756922, 6.936277, 15.505404], [0.31, 0.17, 14.281242], [7.893229, 0.568016, 12.92852], [6.51446, 4.54818, 15.505404], [-1.758154, 6.140245, 14.281242], [5.825075, 6.538261, 12.92852]]}, "relaxed": {"symbols": ["Se", "Pt", "Se", "Se", "Pt", "Se", "Se", "Pt", "Se", "Se", "Pt", "Se", "Se", "Pt", "Se", "Se", "Pt", "Se", "Se", "Pt", "Se", "S", "Pt", "Se", "S", "Pt", "Se", "S", "Pt", "Se", "S", "Pt", "Se", "S", "Pt", "Se", "S", "Pt", "Se", "S", "Pt", "Se"], "cell": [[9.651383, 0.0, 0.0], [-4.825693, 8.358342, 0.0], [0.0, 0.0, 22.676741]], "positions": [[4.13579, 0.796209, 7.002281], [6.20453, 1.192946, 8.349929], [4.821628, 2.784433, 9.689213], [3.447306, 4.377414, 7.001472], [5.515686, 4.777346, 8.351504], [4.133001, 6.367662, 9.704419], [0.686723, 1.989612, 7.002066], [2.755763, 2.38846, 8.350735], [1.376204, 3.979661, 9.703873], [2.758576, 7.95899, 7.002641], [-5.9e-05, -0.000215, 8.355244], [8.274491, 1.59904, 9.698815], [0.0003, 5.573043, 7.0], [2.068478, 5.969114, 8.351815], [0.694996, 7.559677, 9.698208], [6.89356, 3.184573, 7.002006], [-0.68996, 3.582953, 8.351449], [-2.069028, 5.175719, 9.70193], [-3.446444, 6.76771, 7.003335], [-1.37878, 7.16477, 8.352498], [2.070234, 0.394964, 9.702698], [5.825154, 0.965578, 15.673947], [7.204675, 2.558846, 14.469439], [5.139122, 2.958164, 13.150874], [3.06823, 3.355215, 15.674418], [4.446307, 4.947171, 14.467952], [2.376353, 5.345033, 13.136562], [-2.447977, 8.129298, 15.673747], [3.756667, 1.363333, 14.468842], [1.686951, 1.767797, 13.137742], [0.308725, 5.741528, 15.676741], [1.689222, 7.334361, 14.467545], [-0.384562, 7.731574, 13.142258], [-0.377298, 2.15896, 15.675039], [1.000205, 3.752624, 14.468589], [-1.064354, 4.147935, 13.138905], [3.756589, 6.937372, 15.674145], [0.310716, 0.169673, 14.466075], [7.890101, 0.562495, 13.141235], [6.515459, 4.547926, 15.673973], [-1.758197, 6.140083, 14.467324], [5.828725, 6.537802, 13.135725]]}}, "notes_on_the_results": {"warnings": ["One barrier is too near zero for this method to settle the type of alignment."]}, "run_times": ["r²SCAN+rVV10 relaxation of a free sheet in VASP, on 9×9 k-points, 2 runs (3 atoms): 258 to 334 s each on 16 vCPUs (Intel Xeon).", "r²SCAN and HSE06 bands of a free sheet in VASP, on 12×12 k-points (3 atoms): 101 s on 16 vCPUs (AMD EPYC).", "r²SCAN bands of a free sheet with spin–orbit coupling in VASP, on 24×24 k-points (3 atoms): 111 s on 16 vCPUs (AMD EPYC).", "r²SCAN and HSE06 bands of a free sheet in VASP, on 18×18 k-points (3 atoms): 274 s on 16 vCPUs (AMD EPYC).", "r²SCAN bands of a free sheet with spin–orbit coupling in VASP, on 36×36 k-points (3 atoms): 374 s on 16 vCPUs (Intel Xeon).", "r²SCAN+rVV10 search for the stack's spacing in VASP, on 3×3 k-points (42 atoms): 677 s on 16 vCPUs (AMD EPYC).", "r²SCAN+rVV10 relaxation of the stack in VASP, on 3×3 k-points (42 atoms): 744 s on 16 vCPUs (AMD EPYC).", "r²SCAN+rVV10 energy and dipole of the stack in VASP, on 3×3 k-points (42 atoms): 512 s on 16 vCPUs (AMD EPYC).", "r²SCAN+rVV10 energy and dipole of the stack's lower sheet in VASP, on 3×3 k-points (21 atoms): 268 s on 16 vCPUs (Intel Xeon).", "r²SCAN+rVV10 energy and dipole of the stack's upper sheet in VASP, on 3×3 k-points (21 atoms): 252 s on 16 vCPUs (Intel Xeon)."]}